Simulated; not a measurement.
{"material": "amorphous SiO₂/largely crystalline HfO₂ with an oxide layer of 75% Nd and 25% Sr", "family": "dipole layers between amorphous silica and largely crystalline hafnia", "design": {"dopant": "Nd", "codopant": "Sr", "share": 25}, "added_cations_1e14_per_cm2": {"Nd": 5.44, "Sr": 1.81}, "method": "Learned potentials made this structure. NEP89 quenched the two films, and PET-MAD relaxed them, and then, with every mass set to 25 u, melted the middle of the stack at 5000 K, held it at 3200 K for 4.5 ps, cooled it to 1400 K in 9 ps and then to 100 K, and relaxed it. r²SCAN in our DFT code at 500 eV (PAW, Γ point, dipole correction) then relaxed it for up to 12 steps, towards 0.12 eV/Å. Atoms tagged 0 stayed where the potentials put them, and those tagged 2 moved as one body. The undoped stacks' and crystalline oxides' values were calculated beforehand in our DFT code, with the same PAW files. A threshold shift is the vacuum step of a blank, which is the same stack with a layer of HfO₂, less this stack's. The learned potential is poor for open 4f shells, so it melted La in place of Nd, and only the DFT relaxation tells the two apart. There Nd is trivalent, with its 4f electrons held in the core, so their levels are left out of the gap.", "check_against_measurements": "This method missed its check: for six elements, differences between mean shifts were 0.32 V off, where 0.25 was allowed and predicting no change gives 0.44. That supports a large change's direction, and not its size. The other quantities are unchecked. No measured shift was compared for Nd. Measured with Sr alone, in other stacks: the most negative of five caps of unknown dose (Kirsch et al., Applied Physics Letters, 2008), whose shifts were 0.25 to 0.6 V in size (Sivasubramani et al., VLSI Symposium 2007).", "limits": "There is no silicon channel, gate metal or fixed charge, and the layer was put at the interface by hand. The potentials have no explicit long-range electrostatics. PET-MAD's energies favour large dipoles more than r²SCAN's do, so it probably exaggerates differences between layers. The slab's free faces can set its gap. The melt's height is fixed by an assumed volume for each oxide, which the added thickness mostly repeats.", "note": "This is one small glass. Its step scatters from glass to glass by 0.6 to 1.2 V, depending on the layer, so only the mean of many is a prediction. A state's shares are as our DFT code divides it among the atoms, and another division would give other shares.", "caution": "Some of these results are doubtful; see the notes after them.", "zero_of_the_shifts": "The blank only adds HfO₂ to HfO₂, which should shift nothing, yet its vacuum step lies 0.26 ± 0.05 V from that of the stack with no layer, for an unknown cause. So the zero of these shifts is unsure by about that much, and those from the blank were mostly more negative than the measured ones.", "threshold_shift_of_all_cells_V": {"mean": -0.916, "standard_error": 0.079, "cells": 127, "mean_from_the_stack_with_no_layer": -0.652}, "r2SCAN": {"vacuum_step_hafnia_less_silica_eV": 0.632, "slab_gap_eV": 3.1, "highest_filled_state_shares": {"Si": 0.0, "O": 0.94, "Hf": 0.06, "Sr": 0.0, "Nd": 0.0}, "lowest_empty_state_shares": {"Si": 0.3, "O": 0.65, "Hf": 0.01, "Sr": 0.02, "Nd": 0.03}, "threshold_shift_V": -1.793, "largest_force_left_eV_per_angstrom": 0.066, "dopants": {"Nd": {"effective_coordination_number": 5.35, "oxygen_bond_angstrom": 2.414, "share_of_its_oxygens_on_Si": 0.29, "share_of_its_oxygens_on_Hf": 0.82}, "Sr": {"effective_coordination_number": 6.09, "oxygen_bond_angstrom": 2.561, "share_of_its_oxygens_on_Si": 0.5, "share_of_its_oxygens_on_Hf": 0.57}}, "Si_O_Si_bridges": 42, "oxygens_on_one_Si": 12, "O_O_bonds": 0}, "structure_from_the_learned_potentials": {"cell_angstrom": [10.5, 10.5, 30.0], "elements": "Si Si O O Si O Si O Si Si O O O O O O Si O O Si O O Si O O O O O Si O O O O Si O O Si Si O O Si O Si Si O O Si Si O O O O O O Si O O O O O O O Si O O Si O Si Si O O Si O O O O O O Hf O Hf O O O Hf O O O O O O O Hf O O Hf O O O Hf O Hf Hf Hf Hf O Hf O Hf Hf O Hf O O O O O Hf O O Hf Hf O O Hf Hf O O O O O O O O O Hf Hf O O O Hf O Hf Hf Sr O Nd O Nd Nd O Nd Sr O O O Nd Nd O O O O O", "tags": "0101000011100001110111100100111111100110000111000101011000111001111011102221111221112111112212221111212212212112212121122121211112111222112111121111111111111111111", "positions_angstrom": [[4.026, 0.804, 6.282], [7.673, 2.116, 12.205], [7.85, 9.579, 5.436], [8.238, 6.609, 10.12], [6.425, 9.243, 6.194], [7.815, 1.216, 8.65], [9.622, 6.257, 6.112], [5.628, 2.714, 8.93], [3.62, 7.893, 12.521], [3.04, 6.407, 9.984], [8.818, 3.163, 11.69], [0.784, 2.546, 5.592], [5.471, 4.987, 5.643], [0.204, 5.222, 5.411], [9.85, 6.064, 7.73], [6.152, 7.82, 9.797], [6.329, 1.346, 9.505], [2.161, 9.936, 9.815], [6.724, 6.075, 7.704], [6.859, 6.447, 9.298], [10.18, 4.46, 9.773], [1.608, 6.244, 9.27], [10.003, 4.278, 11.385], [9.876, 7.841, 5.765], [8.093, 5.905, 5.602], [6.043, 0.358, 15.159], [2.8, 4.302, 5.531], [1.184, 4.244, 7.604], [8.494, 6.86, 11.754], [5.422, 10.417, 9.676], [3.783, 7.735, 9.327], [3.775, 4.879, 10.112], [0.079, 8.774, 14.631], [4.933, 4.195, 9.141], [6.16, 5.056, 9.85], [3.598, 0.368, 7.816], [8.024, 10.09, 8.56], [4.898, 8.831, 10.005], [2.271, 8.628, 13.046], [4.524, 2.376, 6.126], [1.084, 0.961, 5.895], [5.212, 10.276, 5.81], [9.383, 9.387, 6.006], [9.12, 9.928, 11.496], [0.893, 3.866, 12.04], [3.048, 6.671, 11.579], [1.238, 4.073, 5.992], [2.177, 0.593, 8.605], [4.113, 4.438, 7.783], [7.127, 0.328, 17.385], [6.049, 7.687, 5.796], [4.446, 8.955, 11.568], [2.629, 0.649, 5.414], [8.352, 9.705, 10.081], [1.423, 7.938, 14.285], [6.734, 9.429, 7.796], [9.28, 9.691, 7.611], [1.032, 0.646, 7.482], [6.619, 1.723, 11.02], [9.625, 5.734, 12.042], [2.397, 0.923, 12.348], [10.432, 10.447, 5.313], [4.257, 4.004, 6.226], [8.422, 0.608, 12.446], [7.906, 8.904, 15.753], [1.667, 0.555, 10.979], [0.133, 0.053, 11.407], [0.467, 5.274, 8.624], [7.52, 0.022, 15.794], [9.055, 8.399, 12.069], [1.843, 1.736, 9.77], [6.55, 6.152, 6.109], [5.538, 9.806, 23.875], [8.004, 8.386, 22.532], [2.988, 9.929, 23.988], [9.474, 1.148, 19.216], [0.518, 10.227, 17.011], [0.335, 1.168, 22.053], [3.847, 1.33, 20.199], [0.011, 9.957, 24.031], [9.84, 1.383, 23.678], [3.49, 3.66, 13.476], [0.256, 8.146, 21.92], [7.478, 2.668, 20.796], [9.606, 4.72, 23.545], [7.556, 5.048, 16.021], [5.465, 1.55, 18.907], [4.216, 3.178, 20.695], [2.097, 4.404, 15.867], [0.304, 4.86, 21.927], [3.099, 6.587, 23.916], [8.028, 4.535, 22.361], [7.544, 1.384, 19.304], [0.603, 3.046, 23.825], [8.472, 6.412, 24.006], [6.759, 9.991, 22.305], [9.43, 4.876, 19.064], [3.408, 4.303, 18.278], [4.399, 7.035, 19.277], [5.128, 0.811, 17.09], [5.567, 1.33, 22.069], [3.046, 8.392, 19.884], [4.243, 8.269, 23.426], [1.932, 3.042, 22.299], [2.529, 9.779, 16.807], [2.755, 8.296, 22.012], [1.644, 9.992, 22.382], [4.498, 9.442, 17.17], [4.294, 1.083, 23.679], [0.853, 1.15, 19.068], [2.06, 6.477, 20.242], [9.665, 8.062, 23.583], [0.412, 6.472, 23.887], [5.575, 8.2, 21.77], [2.833, 4.834, 22.071], [5.142, 5.949, 16.364], [5.82, 1.773, 24.687], [4.034, 5.035, 20.094], [2.905, 1.013, 15.566], [8.69, 2.992, 24.387], [6.969, 6.361, 22.488], [7.713, 4.439, 19.974], [8.078, 0.902, 22.957], [1.824, 2.43, 20.221], [4.362, 4.97, 23.58], [6.017, 4.326, 17.124], [4.843, 2.766, 16.364], [0.844, 2.55, 17.534], [7.631, 3.23, 18.093], [3.519, 3.047, 23.75], [2.012, 8.417, 18.217], [7.727, 6.495, 20.521], [4.4, 9.829, 20.075], [5.591, 6.799, 23.863], [2.773, 1.178, 22.158], [1.726, 6.496, 22.318], [9.79, 8.58, 16.698], [7.182, 10.172, 20.326], [6.051, 4.325, 24.367], [5.352, 5.266, 21.786], [1.64, 4.375, 13.843], [6.627, 2.722, 13.259], [2.722, 2.951, 16.991], [6.88, 2.84, 23.447], [2.848, 6.394, 17.025], [1.315, 6.35, 14.067], [6.414, 8.272, 19.335], [8.788, 0.859, 15.333], [6.536, 7.018, 14.986], [4.382, 1.596, 13.67], [7.219, 6.551, 12.688], [10.105, 6.949, 19.623], [5.266, 4.991, 12.398], [5.944, 4.919, 19.076], [1.713, 10.098, 20.29], [3.037, 1.053, 18.179], [0.313, 0.918, 14.368], [9.658, 4.204, 16.808], [4.586, 7.187, 13.58], [0.226, 3.122, 14.59], [8.812, 8.422, 18.423], [2.438, 8.275, 15.524], [10.416, 6.739, 17.01]]}, "structure_after_r2SCAN": {"cell_angstrom": [10.5, 10.5, 30.0], "elements": "Si Si O O Si O Si O Si Si O O O O O O Si O O Si O O Si O O O O O Si O O O O Si O O Si Si O O Si O Si Si O O Si Si O O O O O O Si O O O O O O O Si O O Si O Si Si O O Si O O O O O O Hf O Hf O O O Hf O O O O O O O Hf O O Hf O O O Hf O Hf Hf Hf Hf O Hf O Hf Hf O Hf O O O O O Hf O O Hf Hf O O Hf Hf O O O O O O O O O Hf Hf O O O Hf O Hf Hf Sr O Nd O Nd Nd O Nd Sr O O O Nd Nd O O O O O", "tags": "0101000011100001110111100100111111100110000111000101011000111001111011102221111221112111112212221111212212212112212121122121211112111222112111121111111111111111111", "positions_angstrom": [[4.026, 0.804, 6.282], [7.75, 2.087, 12.206], [7.85, 9.579, 5.436], [8.293, 6.565, 10.075], [6.425, 9.243, 6.194], [7.815, 1.216, 8.65], [9.622, 6.257, 6.112], [5.628, 2.714, 8.93], [3.803, 7.859, 12.53], [3.08, 6.382, 10.001], [8.905, 3.129, 11.699], [0.784, 2.546, 5.592], [5.471, 4.987, 5.643], [0.204, 5.222, 5.411], [9.85, 6.064, 7.73], [6.225, 7.829, 9.759], [6.35, 1.364, 9.522], [2.173, 9.92, 9.796], [6.724, 6.075, 7.704], [6.892, 6.43, 9.296], [10.208, 4.424, 9.761], [1.63, 6.228, 9.293], [10.093, 4.238, 11.384], [9.876, 7.841, 5.765], [8.093, 5.905, 5.602], [6.313, 0.284, 15.096], [2.8, 4.302, 5.531], [1.184, 4.244, 7.604], [8.59, 6.822, 11.696], [5.454, 10.428, 9.674], [3.83, 7.718, 9.342], [3.763, 4.827, 10.103], [0.208, 8.679, 14.473], [4.932, 4.185, 9.146], [6.156, 5.062, 9.845], [3.598, 0.368, 7.816], [8.024, 10.09, 8.56], [4.963, 8.821, 9.996], [2.437, 8.59, 12.996], [4.524, 2.376, 6.126], [1.084, 0.961, 5.895], [5.212, 10.276, 5.81], [9.383, 9.387, 6.006], [9.169, 9.903, 11.476], [0.995, 3.848, 12.022], [3.234, 6.625, 11.594], [1.238, 4.073, 5.992], [2.177, 0.593, 8.605], [4.113, 4.438, 7.783], [7.492, 0.252, 17.306], [6.049, 7.687, 5.796], [4.593, 8.937, 11.569], [2.629, 0.649, 5.414], [8.4, 9.69, 10.056], [1.576, 7.878, 14.207], [6.734, 9.429, 7.796], [9.28, 9.691, 7.611], [1.032, 0.646, 7.482], [6.645, 1.797, 11.02], [9.727, 5.713, 11.998], [2.474, 0.869, 12.351], [10.432, 10.447, 5.313], [4.257, 4.004, 6.226], [8.401, 0.554, 12.366], [8.104, 8.759, 15.74], [1.713, 0.531, 10.99], [0.177, 0.034, 11.402], [0.467, 5.274, 8.624], [7.786, -0.1, 15.698], [9.117, 8.36, 12.01], [1.872, 1.723, 9.777], [6.55, 6.152, 6.109], [6.164, 9.949, 23.728], [8.629, 8.53, 22.385], [3.614, 10.073, 23.841], [9.997, 1.106, 19.133], [0.811, 10.208, 16.693], [0.94, 1.29, 21.877], [4.413, 1.426, 20.068], [0.637, 10.101, 23.884], [10.465, 1.526, 23.531], [3.659, 3.567, 13.44], [0.872, 8.277, 21.748], [8.084, 2.778, 20.615], [10.232, 4.864, 23.398], [7.994, 5.127, 15.933], [5.977, 1.765, 18.744], [4.757, 3.282, 20.579], [2.365, 4.497, 15.832], [0.915, 5.035, 21.779], [3.725, 6.73, 23.769], [8.653, 4.678, 22.214], [8.089, 1.482, 19.129], [1.229, 3.189, 23.678], [9.098, 6.556, 23.859], [7.385, 10.134, 22.158], [10.0, 4.937, 18.979], [3.918, 4.35, 18.146], [4.972, 7.146, 19.062], [5.497, 0.781, 17.071], [6.193, 1.474, 21.922], [3.642, 8.506, 19.712], [4.868, 8.413, 23.279], [2.558, 3.185, 22.152], [2.817, 9.807, 16.696], [3.381, 8.44, 21.865], [2.27, 10.136, 22.235], [4.768, 9.425, 16.962], [4.92, 1.226, 23.532], [1.376, 1.348, 19.117], [2.666, 6.594, 20.088], [10.29, 8.205, 23.436], [1.038, 6.616, 23.74], [6.165, 8.351, 21.601], [3.459, 4.978, 21.924], [5.475, 5.725, 16.106], [6.446, 1.917, 24.54], [4.604, 5.13, 19.944], [3.059, 1.019, 15.414], [9.316, 3.136, 24.24], [7.594, 6.505, 22.341], [8.258, 4.559, 19.829], [8.704, 1.046, 22.81], [2.354, 2.679, 20.135], [4.988, 5.114, 23.433], [6.484, 4.251, 16.978], [5.198, 2.668, 16.195], [1.285, 2.626, 17.521], [8.21, 3.278, 17.906], [4.144, 3.19, 23.602], [2.363, 8.521, 18.199], [8.305, 6.616, 20.36], [5.042, 9.95, 19.749], [6.217, 6.942, 23.716], [3.398, 1.322, 22.01], [2.352, 6.64, 22.171], [10.092, 8.56, 16.569], [7.718, 10.312, 20.189], [6.676, 4.469, 24.22], [5.981, 5.38, 21.616], [1.834, 4.316, 13.808], [6.735, 2.685, 13.294], [3.13, 3.041, 16.884], [7.506, 2.983, 23.3], [3.325, 6.467, 16.92], [1.481, 6.294, 13.968], [7.015, 8.371, 19.272], [9.065, 0.649, 15.163], [6.865, 6.947, 14.88], [4.589, 1.541, 13.71], [7.324, 6.484, 12.624], [10.69, 7.015, 19.469], [5.367, 4.94, 12.43], [6.479, 4.977, 18.872], [2.441, 10.321, 20.169], [3.476, 1.131, 18.043], [0.68, 0.836, 14.458], [10.15, 4.337, 16.727], [4.781, 7.185, 13.591], [0.502, 3.089, 14.646], [9.279, 8.472, 18.361], [2.56, 8.271, 15.462], [10.83, 6.763, 16.943]]}, "notes_on_the_results": {"known_limit": "Where our DFT code holds a lanthanide's 4f shell in the core, it uses pslibrary's PAW files with an added f projector. That projector was set by agreement with VASP, so a repeat in VASP isn't wholly independent. "}, "run_times": ["melt and quench of 2 cells with the learned potential PET-MAD, 64 runs (163 atoms): 2,033 to 6,012 s each on 4 vCPUs (AMD EPYC, Intel Xeon).", "r²SCAN relaxation in our DFT code, 127 runs (163 atoms): 137 to 803 s each on 16 vCPUs (AMD EPYC, Intel Xeon).", "HSE06 single point in our DFT code, 4 runs (163 atoms): 498 to 912 s each on 16 vCPUs (AMD EPYC, Intel Xeon)."]}